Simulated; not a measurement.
{"material": "amorphous SiO₂/largely crystalline HfO₂ with an oxide layer of 75% Gd and 25% In", "family": "dipole layers between amorphous silica and largely crystalline hafnia", "design": {"dopant": "Gd", "codopant": "In", "share": 25}, "added_cations_1e14_per_cm2": {"Gd": 5.44, "In": 1.81}, "method": "Learned potentials made this structure. NEP89 quenched the two films, and PET-MAD relaxed them, and then, with every mass set to 25 u, melted the middle of the stack at 5000 K, held it at 3200 K for 4.5 ps, cooled it to 1400 K in 9 ps and then to 100 K, and relaxed it. r²SCAN in VASP at 420 eV (PAW, Γ point, dipole correction) then relaxed it for up to 12 steps, towards 0.12 eV/Å. Atoms tagged 0 stayed where the potentials put them, and those tagged 2 moved as one body. A threshold shift is the vacuum step of a blank, which is the same stack with a layer of HfO₂, less this stack's. The learned potential is poor for open 4f shells, so it melted Y in place of Gd, and only the DFT relaxation tells the two apart. There Gd is trivalent, with its 4f electrons held in the core, so their levels are left out of the gap. Our DFT code has no PAW file of Eu, Gd or Yb with 4f in the core, so VASP calculated these cells. The undoped ones are our DFT code's.", "check_against_measurements": "This method missed its check: for six elements, differences between mean shifts were 0.32 V off, where 0.25 was allowed and predicting no change gives 0.44. That supports a large change's direction, and not its size. The other quantities are unchecked. Measured with Gd alone, in other stacks: about −0.35 V from a cap of unknown dose, though +0.11 V without the gate's silicon overlayer (Caraveo-Frescas et al., Applied Physics Letters, 2012). No measured shift was compared for In.", "limits": "There is no silicon channel, gate metal or fixed charge, and the layer was put at the interface by hand. The potentials have no explicit long-range electrostatics. PET-MAD's energies favour large dipoles more than r²SCAN's do, so it probably exaggerates differences between layers. The slab's free faces can set its gap. The melt's height is fixed by an assumed volume for each oxide, which the added thickness mostly repeats.", "note": "This is one small glass. Its step scatters from glass to glass by 0.6 to 1.2 V, depending on the layer, so only the mean of many is a prediction. A state's shares are of its weight inside VASP's PAW spheres, and another division would give other shares.", "zero_of_the_shifts": "The blank only adds HfO₂ to HfO₂, which should shift nothing, yet its vacuum step lies 0.26 ± 0.05 V from that of the stack with no layer, for an unknown cause. So the zero of these shifts is unsure by about that much, and those from the blank were mostly more negative than the measured ones.", "threshold_shift_of_all_cells_V": {"mean": -0.324, "standard_error": 0.075, "cells": 127, "mean_from_the_stack_with_no_layer": -0.064}, "r2SCAN": {"vacuum_step_hafnia_less_silica_eV": -0.762, "slab_gap_eV": 3.844, "highest_filled_state_shares": {"O": 0.95, "Si": 0.0, "Hf": 0.05, "Gd": 0.0, "In": 0.0}, "lowest_empty_state_shares": {"O": 0.41, "Si": 0.03, "Hf": 0.11, "Gd": 0.05, "In": 0.4}, "threshold_shift_V": -0.012, "largest_force_left_eV_per_angstrom": 0.212, "dopants": {"Gd": {"effective_coordination_number": 5.23, "oxygen_bond_angstrom": 2.285, "share_of_its_oxygens_on_Si": 0.27, "share_of_its_oxygens_on_Hf": 0.73}, "In": {"effective_coordination_number": 4.79, "oxygen_bond_angstrom": 2.115, "share_of_its_oxygens_on_Si": 0.4, "share_of_its_oxygens_on_Hf": 0.7}}, "Si_O_Si_bridges": 44, "oxygens_on_one_Si": 8, "O_O_bonds": 0}, "structure_from_the_learned_potentials": {"cell_angstrom": [10.5, 10.5, 29.0], "elements": "O O O O O O Si O O O O Si O Si O O O O O O Si Si O O O Si O O Si Si O O Si O O O Si Si O O O Si O Si O Si O O O O O Si Si Si O O Si Si O Si O Si O Si O O O Si O O O Si O O O Hf O O O Hf Hf Hf O O O Hf Hf O O O O O O O O O O O Hf O O Hf O Hf O Hf O O Hf Hf O O Hf O O Hf Hf Hf O O O O O Hf Hf Hf O O O O O O Hf O O O Hf Hf O O Hf Hf O O O Gd O O O Gd O In Gd O Gd In O Gd O O Gd O O O", "tags": "10001101011011010100010001101011110100110100101110011000110110110010001012112222121121221212222111111221211221212112211222212111121221121112221211111111111111111111", "positions_angstrom": [[0.022, 4.711, 13.158], [0.661, 9.747, 8.136], [6.392, 0.08, 5.871], [7.056, 6.276, 7.761], [6.747, 2.537, 11.507], [6.658, 4.382, 9.666], [3.548, 4.322, 8.383], [8.933, 0.893, 11.416], [1.014, 5.761, 5.513], [2.332, 8.733, 10.23], [7.71, 8.628, 10.719], [2.032, 4.522, 5.812], [3.857, 6.916, 11.393], [6.526, 9.354, 9.89], [0.21, 8.219, 6.018], [8.465, 2.157, 9.403], [8.786, 9.761, 6.861], [3.763, 5.212, 9.682], [6.623, 9.384, 8.286], [3.448, 2.837, 9.03], [7.683, 5.137, 8.692], [3.719, 8.454, 11.053], [4.848, 4.446, 7.414], [6.923, 8.059, 5.936], [3.56, 4.6, 5.16], [10.15, 6.394, 9.522], [5.564, 4.923, 11.9], [0.083, 6.417, 7.925], [1.673, 9.993, 9.423], [8.781, 2.547, 7.886], [8.56, 6.888, 12.555], [3.002, 4.538, 12.269], [9.708, 10.234, 13.738], [3.731, 9.199, 12.525], [0.452, 0.403, 5.758], [0.258, 2.833, 11.456], [10.4, 6.648, 6.315], [6.131, 1.59, 6.439], [0.294, 5.186, 10.43], [3.709, 6.847, 13.908], [1.228, 3.154, 5.363], [10.098, 4.335, 11.646], [7.602, 1.926, 6.998], [0.953, 1.858, 6.324], [10.169, 7.759, 10.408], [5.069, 4.354, 5.807], [8.594, 6.028, 9.635], [5.046, 8.849, 10.243], [4.804, 3.974, 16.744], [2.431, 1.623, 6.934], [10.278, 2.245, 7.378], [10.498, 1.235, 11.563], [7.662, 1.499, 10.655], [3.51, 1.493, 8.126], [5.62, 2.829, 5.487], [5.017, 1.381, 7.592], [3.876, 8.461, 13.97], [6.866, 4.126, 11.256], [8.871, 6.285, 5.828], [3.955, 5.322, 11.291], [0.894, 0.452, 10.481], [7.275, 6.494, 6.17], [7.854, 7.223, 15.745], [9.002, 8.06, 11.575], [2.263, 4.556, 7.424], [8.531, 4.134, 7.754], [6.574, 0.41, 10.289], [10.399, 9.663, 6.691], [6.222, 5.468, 5.415], [3.064, 0.186, 8.935], [10.28, 9.703, 15.196], [7.186, 9.444, 6.75], [9.316, 4.412, 16.341], [4.114, 10.35, 23.827], [4.216, 6.61, 20.064], [0.308, 5.258, 17.197], [9.351, 2.704, 21.826], [7.611, 7.91, 23.782], [7.616, 10.353, 23.83], [5.862, 3.951, 23.41], [4.032, 0.047, 18.512], [7.613, 1.293, 22.305], [3.998, 1.422, 20.175], [7.564, 9.271, 19.824], [4.112, 2.657, 23.777], [9.379, 8.31, 16.514], [4.117, 6.538, 22.304], [9.364, 0.174, 22.016], [9.49, 9.388, 18.22], [4.111, 5.101, 23.835], [7.651, 6.762, 20.248], [2.357, 2.697, 21.825], [0.617, 5.097, 23.84], [9.359, 7.951, 21.824], [5.866, 0.174, 22.013], [7.538, 1.565, 20.158], [7.557, 9.617, 16.474], [6.725, 4.022, 18.69], [2.528, 7.816, 19.569], [1.754, 4.793, 15.748], [6.11, 6.73, 18.166], [5.866, 9.202, 23.402], [5.86, 2.701, 21.822], [3.959, 2.21, 16.055], [7.612, 5.102, 23.839], [7.549, 0.152, 18.323], [3.911, 3.167, 14.306], [0.607, 2.655, 23.78], [9.361, 3.952, 23.414], [5.746, 2.691, 19.721], [5.865, 5.422, 22.02], [2.621, 6.417, 17.965], [7.614, 6.541, 22.31], [3.989, 3.918, 19.416], [5.367, 8.844, 14.648], [2.367, 9.199, 23.402], [0.618, 6.535, 22.307], [5.921, 8.016, 19.765], [7.016, 4.638, 14.722], [2.373, 7.946, 21.818], [7.606, 2.659, 23.782], [4.121, 7.908, 23.775], [9.365, 5.425, 22.027], [9.238, 7.886, 19.699], [4.113, 1.288, 22.302], [2.259, 2.732, 19.592], [0.654, 7.201, 20.155], [4.624, 6.524, 16.195], [4.007, 0.194, 16.414], [0.622, 7.906, 23.774], [2.736, 1.714, 17.946], [2.365, 5.419, 22.017], [9.364, 9.204, 23.407], [0.743, 3.972, 18.774], [0.28, 6.982, 15.8], [0.615, 10.346, 23.833], [6.102, 7.888, 16.484], [4.519, 5.443, 18.133], [0.642, 1.616, 20.159], [2.362, 0.171, 22.014], [0.613, 1.287, 22.307], [2.363, 3.951, 23.41], [9.564, 6.779, 18.016], [5.866, 7.95, 21.818], [8.559, 1.78, 17.715], [1.764, 10.426, 16.243], [5.981, 1.899, 15.511], [0.294, 0.868, 13.14], [2.035, 1.81, 15.332], [9.394, 2.742, 19.524], [5.768, 1.295, 18.247], [6.529, 0.112, 14.881], [7.248, 3.396, 16.602], [9.756, 9.12, 12.564], [1.805, 3.448, 13.866], [2.454, 6.794, 15.713], [8.246, 0.34, 13.906], [4.96, 4.984, 14.344], [5.659, 9.218, 18.014], [2.298, 9.315, 18.198], [8.834, 5.691, 14.326], [8.439, 4.345, 11.697], [2.66, 8.822, 15.008], [4.126, 9.127, 19.993]]}, "structure_after_r2SCAN": {"cell_angstrom": [10.5, 10.5, 29.0], "elements": "O O O O O O Si O O O O Si O Si O O O O O O Si Si O O O Si O O Si Si O O Si O O O Si Si O O O Si O Si O Si O O O O O Si Si Si O O Si Si O Si O Si O Si O O O Si O O O Si O O O Hf O O O Hf Hf Hf O O O Hf Hf O O O O O O O O O O O Hf O O Hf O Hf O Hf O O Hf Hf O O Hf O O Hf Hf Hf O O O O O Hf Hf Hf O O O O O O Hf O O O Hf Hf O O Hf Hf O O O Gd O O O Gd O In Gd O Gd In O Gd O O Gd O O O", "tags": "10001101011011010100010001101011110100110100101110011000110110110010001012112222121121221212222111111221211221212112211222212111121221121112221211111111111111111111", "positions_angstrom": [[0.105, 4.718, 13.11], [0.661, 9.747, 8.136], [6.392, 0.08, 5.871], [7.056, 6.276, 7.761], [6.798, 2.564, 11.536], [6.676, 4.365, 9.664], [3.548, 4.322, 8.383], [8.962, 0.903, 11.415], [1.014, 5.761, 5.513], [2.348, 8.724, 10.215], [7.734, 8.68, 10.712], [2.032, 4.522, 5.812], [3.891, 6.932, 11.366], [6.539, 9.388, 9.89], [0.21, 8.219, 6.018], [8.481, 2.159, 9.404], [8.786, 9.761, 6.861], [3.791, 5.215, 9.675], [6.623, 9.384, 8.286], [3.448, 2.837, 9.03], [7.683, 5.137, 8.692], [3.74, 8.47, 11.036], [4.848, 4.446, 7.414], [6.923, 8.059, 5.936], [3.56, 4.6, 5.16], [10.151, 6.411, 9.515], [5.632, 4.977, 11.879], [0.083, 6.417, 7.925], [1.679, 9.981, 9.416], [8.781, 2.547, 7.886], [8.58, 6.909, 12.517], [3.095, 4.539, 12.272], [9.76, 10.266, 13.735], [3.76, 9.248, 12.49], [0.452, 0.403, 5.758], [0.292, 2.836, 11.395], [10.4, 6.648, 6.315], [6.131, 1.59, 6.439], [0.326, 5.206, 10.395], [3.76, 6.91, 13.852], [1.228, 3.154, 5.363], [10.157, 4.34, 11.612], [7.602, 1.926, 6.998], [0.953, 1.858, 6.324], [10.175, 7.785, 10.384], [5.069, 4.354, 5.807], [8.596, 6.037, 9.628], [5.069, 8.867, 10.235], [4.99, 4.015, 16.794], [2.431, 1.623, 6.934], [10.278, 2.245, 7.378], [10.529, 1.244, 11.546], [7.686, 1.516, 10.669], [3.51, 1.493, 8.126], [5.62, 2.829, 5.487], [5.017, 1.381, 7.592], [3.934, 8.52, 13.936], [6.92, 4.149, 11.257], [8.871, 6.285, 5.828], [4.016, 5.345, 11.28], [0.912, 0.443, 10.473], [7.275, 6.494, 6.17], [7.911, 7.235, 15.74], [9.021, 8.098, 11.561], [2.263, 4.556, 7.424], [8.531, 4.134, 7.754], [6.583, 0.446, 10.287], [10.399, 9.663, 6.691], [6.222, 5.468, 5.415], [3.064, 0.186, 8.935], [10.335, 9.712, 15.177], [7.186, 9.444, 6.75], [9.481, 4.408, 16.364], [4.254, 10.382, 23.748], [4.283, 6.646, 19.974], [0.465, 5.301, 17.182], [9.49, 2.736, 21.747], [7.75, 7.942, 23.703], [7.756, 10.385, 23.751], [6.002, 3.983, 23.331], [4.18, 0.073, 18.501], [7.753, 1.325, 22.226], [4.164, 1.46, 20.124], [7.667, 9.239, 19.729], [4.252, 2.689, 23.698], [9.435, 8.326, 16.474], [4.256, 6.569, 22.225], [9.503, 0.205, 21.937], [9.613, 9.4, 18.162], [4.251, 5.132, 23.756], [7.778, 6.781, 20.173], [2.496, 2.729, 21.746], [0.757, 5.129, 23.761], [9.498, 7.983, 21.745], [6.005, 0.206, 21.934], [7.688, 1.489, 20.102], [7.621, 9.613, 16.459], [7.285, 3.845, 18.799], [2.626, 7.9, 19.552], [1.873, 4.842, 15.712], [6.159, 6.664, 18.103], [6.006, 9.234, 23.323], [5.999, 2.733, 21.743], [4.092, 2.25, 16.081], [7.752, 5.134, 23.76], [7.718, 0.179, 18.301], [4.021, 3.19, 14.335], [0.747, 2.687, 23.701], [9.5, 3.984, 23.335], [5.933, 2.727, 19.655], [6.005, 5.454, 21.941], [2.599, 6.5, 17.914], [7.753, 6.572, 22.231], [4.209, 3.953, 19.346], [5.437, 8.846, 14.611], [2.507, 9.231, 23.324], [0.757, 6.566, 22.228], [6.038, 8.002, 19.693], [7.132, 4.656, 14.688], [2.512, 7.978, 21.739], [7.746, 2.691, 23.704], [4.26, 7.94, 23.696], [9.505, 5.457, 21.948], [9.357, 7.904, 19.638], [4.253, 1.32, 22.223], [2.4, 2.771, 19.563], [0.774, 7.23, 20.106], [4.627, 6.586, 16.167], [4.128, 0.234, 16.392], [0.762, 7.937, 23.695], [2.897, 1.754, 17.929], [2.505, 5.451, 21.938], [9.504, 9.236, 23.328], [0.948, 4.029, 18.72], [0.307, 6.993, 15.7], [0.755, 10.378, 23.754], [6.154, 7.89, 16.45], [4.459, 5.547, 18.071], [0.807, 1.668, 20.099], [2.501, 0.203, 21.935], [0.752, 1.319, 22.228], [2.503, 3.983, 23.331], [9.7, 6.809, 17.96], [6.006, 7.982, 21.739], [8.775, 1.711, 17.634], [1.816, 10.49, 16.289], [6.076, 1.936, 15.493], [0.349, 0.893, 13.123], [2.151, 1.862, 15.38], [9.457, 2.858, 19.424], [5.932, 1.312, 18.197], [6.579, 0.127, 14.88], [7.419, 3.384, 16.563], [9.776, 9.149, 12.558], [1.89, 3.426, 13.853], [2.47, 6.865, 15.599], [8.316, 0.41, 13.929], [5.047, 5.025, 14.34], [5.704, 9.171, 17.958], [2.424, 9.409, 18.233], [8.961, 5.733, 14.316], [8.501, 4.36, 11.662], [2.725, 8.906, 14.972], [4.278, 9.16, 19.977]]}, "run_times": ["melt and quench of 2 cells with the learned potential PET-MAD, 64 runs (164 atoms): 2,525 to 8,018 s each on 4 vCPUs (AMD EPYC, Intel Xeon).", "r²SCAN relaxation in VASP, 128 runs (164 atoms): 1,011 to 12,956 s each on 16 vCPUs (AMD EPYC, Intel Xeon).", "HSE06 single point in VASP, 4 runs (164 atoms): 1,352 to 2,880 s each on 16 vCPUs (AMD EPYC)."]}